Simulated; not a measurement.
{"step": "CH3N* → CH2N* + H*", "face": "γ-TiAl(110)", "about": "Part of a network of reactions for the thermal atomic layer deposition of TiAl on itself. The slab was cut from the crystal at rev-vdW-DF2's lattice (a = 2.808, c = 4.064 Å), and is 8.4 Å thick, with its lowest 57% of atoms held and Al outermost. Its indices are those of the usual four-atom cell, whose a is √2 times that one. In rev-vdW-DF2 it had the lowest surface energy, by only 1 to 3%, of 8 endings of 5 low-index faces that aren't polar, each in its smallest cell, at chemical potentials midway between those of the film's equilibria with its two neighbouring solids. In rev-vdW-DF2's tests of this slab with Cl, CO and an adatom, a finer k-mesh than the energies' moved an energy of adsorption by up to 0.02 eV (1.3%), a wider cell (where the site was the same) by 0.02 eV (1.4%), and more held layers by 0.09 eV (6.0%), where the percentages are of those energies' mean size. The film is taken to be this form of the crystal, though it may grow in another, or be amorphous. The clean slab has no moment in rev-vdW-DF2, but r²SCAN+rVV10 has a magnetic state that is 5 meV an atom lower, which isn't used.", "method": "Plane-wave PAW DFT in our DFT code. rev-vdW-DF2 made the structures and vibrations, from starts that learned potentials proposed, and r²SCAN+rVV10, optB88-vdW and RPBE are single points on those structures. optB88-vdW is close kin to rev-vdW-DF2, so their agreement shows little, and RPBE has no dispersion, so it binds large fragments too weakly. A star marks what is adsorbed. Each fragment is alone in its cell on a clean face, where a film that grows is crowded and rough. Energies are electronic, with no zero-point energy unless they say so. The slab is Al48Ti36, with its lowest 48 atoms held, in a cell of 1.37 nm² by 25 Å, with a dipole correction. Its k-mesh is 2×2 shifted for structures and 3×3 for energies, which are extrapolated from a Gaussian smearing of 0.2 eV. Each energy had a search for lower electronic states. rev-vdW-DF2's also tested for a magnet, and the other methods have spin only where it found one. Wavenumbers are with the slab held still, so by the reduced mass the stretch of a bond to one of its atoms is too low, by up to about half where that atom is much the lighter. Reactants and products are each at their lowest found, and apart, from runs that aren't among those timed here. Atoms count as bonded within 1.22 times the sum of their covalent radii plus 0.1 Å, and hollows of different stacking aren't told apart.", "search": "The learned potential PET-MAD began 18 scans and 40 guesses with the bonds half made, and refined the lowest, which it also tried at 24 other places. Another learned potential climbed from 32 copies of the lowest tops. DFT tried 3 of the lowest paths, and a lower one may exist. Moves between sites and conformers are taken to be faster than the step. One calculator jumped between all these structures, which is the likely cause of any warning on its trajectory's energy.", "known_errors": ["Against 15 barriers of small molecules on Ru, Rh, Ir and NiAl, derived from measurements (three are those of functionals that match molecular beams, one of them RPBE), the mean absolute error was 0.41 eV (46% of the mean size) in rev-vdW-DF2, 0.50 (55%) in r²SCAN+rVV10, 0.35 (39%) in optB88-vdW and 0.16 (18%) in RPBE. On average rev-vdW-DF2 put the 7 from the gas 0.56 eV (77%) too low, the 5 splittings on the surface 0.29 eV (31%) too low and the 3 recombinations 0.28 eV (22%) too high. In rev-vdW-DF2, 29 differences between them of over 0.2 eV (0.87 on average) were 58% off, and 86% had the right sign. So rev-vdW-DF2 missed our pass mark (0.2 eV and 25%, with differences under 50% off and 85% right in sign). RPBE met it. Trends between faces are barely tested. No measured case had a halogen, a precursor or a large ligand, or was on Mo or a silicide.", "A random 162 steps were searched again on PET-MAD alone, about three times as hard and from another seed. In rev-vdW-DF2 its top was over 0.1 eV lower (about 14% of a typical barrier) in 24, and that much higher in 11. Only 10 of the lower ones were converged saddles that lead to the products, and those were at most 0.5 eV lower.", "As a test of the program alone, VASP made r²SCAN+rVV10 single points on the same structures for 1099 steps of smaller fragments without spin. Its barriers differed from our DFT code's by a mean 0.004 eV (0.6% of their mean size), and by at most 0.03."], "outcome": "The top is a saddle that was converged on DFT's forces, with a negative curvature along its mode. DFT relaxations from its two sides gave the structures before and after it. Those could stop at 0.05 eV/Å, so either may be a shelf and no true minimum.", "top_above_the_reactants_eV": {"rev-vdW-DF2": 0.97, "r²SCAN+rVV10": 1.04, "optB88-vdW": 0.97, "RPBE": 1.03, "range": "0.07 eV, 7% of their mean size (0.07 eV without RPBE)"}, "reaction_energy_eV": {"rev-vdW-DF2": -0.18, "r²SCAN+rVV10": -0.17, "optB88-vdW": -0.2, "RPBE": -0.07, "range": "0.13 eV, 84% of their mean size (0.03 eV without RPBE)", "signs": "agree"}, "rates": {"about": "By transition-state theory, at kT/h over the highest in free energy of the top and the two sides, with no tunnelling, diffusion or count of equivalent paths. Where two fragments meet, a constant is per site, and is to be multiplied by both coverages. The adsorbate's atoms vibrate harmonically on a rigid slab, with imaginary modes and those under 50 cm⁻¹ raised to that, which understates the entropy of what is loosely bound.", "°C": [200, 300, 400], "forward": {"rev-vdW-DF2_zero_point_change_to_the_top_eV": -0.11, "rev-vdW-DF2_prefactor_over_the_top_at_300_°C_per_s": "7.6e+11", "log10_rate_constant_per_s": {"rev-vdW-DF2": [2.7, 4.3, 5.5], "r²SCAN+rVV10": [2.0, 3.7, 5.0], "optB88-vdW": [2.7, 4.3, 5.5], "RPBE": [2.1, 3.8, 5.0], "range": [0.7, 0.6, 0.5], "range_without_RPBE": [0.7, 0.6, 0.5]}}, "backward": {"rev-vdW-DF2_zero_point_change_to_the_top_eV": 0.01, "rev-vdW-DF2_prefactor_over_the_top_at_300_°C_per_s": "8.6e+12", "log10_rate_constant_per_s": {"rev-vdW-DF2": [0.6, 2.8, 4.3], "r²SCAN+rVV10": [0.0, 2.3, 3.9], "optB88-vdW": [0.4, 2.6, 4.2], "RPBE": [1.2, 3.3, 4.7], "range": [1.2, 1.0, 0.8], "range_without_RPBE": [0.6, 0.5, 0.4]}}}, "in_rev-vdW-DF2": {"apart": {"CH3N*": "N to 2 Al and 2 Ti", "CH2N*": "C to 1 Al; N to 2 Al and 2 Ti", "H*": "H to 1 Al and 2 Ti"}, "along_the_path": {"before": {"eV_against_the_top_on_the_structures_mesh": -0.86, "parting_C1–H4_Å": 1.1, "bonded": "N to 2 Al and 1 Ti"}, "top": {"eV_against_the_top_on_the_structures_mesh": 0.0, "parting_C1–H4_Å": 1.57, "bonded": "C to 1 Ti; H to 1 Al and 1 Ti; N to 2 Al and 1 Ti"}, "after": {"eV_against_the_top_on_the_structures_mesh": -0.82, "parting_C1–H4_Å": 2.35, "bonded": "C to 1 Ti; H to 1 Al and 2 Ti; N to 2 Al and 1 Ti"}}, "at_the_top": {"bonds_to_the_slab_Å": {"C1–Ti(s)": [2.44], "H4–Al(s)": [1.85], "H4–Ti(s)": [1.87], "N5–Al(s)": [1.87, 1.88], "N5–Ti(s)": [2.25]}, "own_bonds_Å": {"C1–H2": 1.1, "C1–H3": 1.1, "C1–N5": 1.38}, "bader_charge_e": -2.04, "bader_charges_e": {"C1": 0.29, "H2": 0.03, "H3": 0.03, "H4": -0.54, "N5": -1.84}, "work_function_eV": {"clean": 4.29, "with_it": 4.05}, "d_band_centre_of_the_bonded_atoms_when_clean_eV": 1.13, "largest_move_of_a_slab_atom_Å": 0.46, "wavenumbers_cm-1": "952i 189 253 356 389 533 620 884 1126 1173 1233 1413 1448 2938 3024", "structure_Å": "C1 0.00 0.00 1.54; H2 0.45 0.91 1.96; H3 0.06 -0.87 2.21; H4 0.90 -0.89 0.62; N5 -1.15 0.14 0.79; Ti(s) 0.37 0.11 -0.87; Al(s) 2.59 -1.33 0.00; Al(s) -1.88 1.69 0.04; Al(s) -1.95 -1.38 0.02"}}, "run_times": ["a search for a fragment's poses with the learned potential PET-MAD (89 atoms): 180 s on 16 vCPUs (AMD EPYC).", "a search for a step's saddles with the learned potential PET-MAD (89 atoms): 782 s on 16 vCPUs (AMD EPYC).", "rev-vdW-DF2 search for a saddle and its ends in our DFT code, with the learned potential PET-MAD choosing the steps (89 atoms): 793 s on 16 vCPUs (AMD EPYC).", "rev-vdW-DF2 relaxation of a slab in our DFT code (84 atoms): 24 s on 16 vCPUs (AMD EPYC).", "rev-vdW-DF2 single point on a slab in our DFT code, with a search for lower electronic states, 3 runs (84 to 89 atoms): 22 to 488 s each on 16 vCPUs (AMD EPYC, Intel Xeon).", "r²SCAN+rVV10 single point on a slab in our DFT code, with a search for lower electronic states, 2 runs (84 to 89 atoms): 85 to 207 s each on 16 vCPUs (AMD EPYC, Intel Xeon).", "optB88-vdW single point on a slab in our DFT code, with a search for lower electronic states, 2 runs (84 to 89 atoms): 35 to 174 s each on 16 vCPUs (AMD EPYC, Intel Xeon).", "RPBE single point on a slab in our DFT code, with a search for lower electronic states, 2 runs (84 to 89 atoms): 26 to 131 s each on 16 vCPUs (AMD EPYC, Intel Xeon).", "searches for saddles and their ends with a learned potential, and not DFT (89 atoms): 21 s on one shared H100.", "rev-vdW-DF2 force constants of an adsorbate by finite differences in our DFT code (89 atoms): 445 s on 16 vCPUs (AMD EPYC)."]}